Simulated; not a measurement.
{"formula": "Ti3SiN4", "space_group": "Pm-3m", "property": "thermal expansion", "method": {"name": "harmonic phonons by finite displacements in r²SCAN", "program": "Our DFT code for the forces and phonopy 4.13 for the interpolation, with our own scripts for the force constants and sums", "known_error": "In our tests of r²SCAN, 11 of 136 crystals with a measured structure had an imaginary mode, and in 7 crystals whose lowest mode was at 20i to 73i cm⁻¹, VASP's lay within 9 cm⁻¹ of it."}, "notes": ["Its magnetic state has less symmetry than its space group, as has any distortion that comes with it, which can split modes, and where it makes two kinds of one named point, the softer is listed.", "The electrons are smeared by 0.15 eV, which weakens any anomaly that comes from the Fermi surface.", "The k-points can move a metal's low modes far: in our tests a denser mesh raised one by half in one metal, and made a large imaginary one real in another.", "The spectrum is that of this magnetic state, and weak moments that the real metal lacks could hide an instability."], "caution": "Some of these results are doubtful; see the notes after them.", "structure": {"cell": {"a": 4.228}, "sites": [["Ti", "3c", 0, 0.5, 0.5], ["Si", "1a", 0, 0, 0], ["N", "1b", 0.5, 0.5, 0.5], ["N", "3d", 0.5, 0, 0]], "relaxed_in": "r²SCAN", "starting_structure": "an ordered model of a disordered alloy, made by putting other elements into a structure from the Materials Project or the Crystallography Open Database and relaxing it with the learned potential PET-OMat"}, "values": {"mean_linear_expansion_at_300_K_1e-6_per_K": null}, "ground_state": {"method": "r²SCAN", "program": "our DFT code", "energy_above_hull_meV_per_atom": 467, "magnetic_order": "antiferromagnetic", "kind_of_order_is_decided_in_this_method": false}, "notes_on_the_results": {"notes": ["No expansion was calculated, since the quasi-harmonic approximation needs every phonon to be real.", "The imaginary modes weren't calculated again with more k-points, although too few can make one where the bands are steep.", "There are imaginary modes at 4 of the 4 wavevectors that were calculated. The lowest calculated mode is 434i cm⁻¹ at M. It has 86% of its kinetic energy on N and 14% on Si. N moves furthest. So in r²SCAN the crystal would distort at 0 K, but that functional can invent such a mode in a magnetic metal. In our test it gave a stable ferromagnet (hcp Co) a mode of about 250i cm⁻¹ in two codes, where PBEsol has a real one at 266 cm⁻¹. But 13% of the modes in its spectrum are imaginary, against 1% in that test.", "The remaining notes are on the crystal's structure and ground state.", "The magnetic order is undecided, since the lowest states are too close to rank with confidence. Only some starts reach its moments, and DFT often gives such a metal moments that the real one lacks, so this one's may not be real."]}, "run_times": {"this_property": ["Our DFT code, r²SCAN single point, 31 runs (spin-polarised): from 26 s (16 atoms, 700 k-points) to 5.0 min (32 atoms, 350 k-points) on 16 vCPUs (AMD EPYC), summing to 86 min.", "phonopy, phonon spectrum and thermal properties from given force constants (8 atoms): 2 s on 4 vCPUs (AMD EPYC).", "phonopy, phonon density of states from given force constants (8 atoms): 2 s on 4 vCPUs (AMD EPYC).", "Together these used 23 vCPU-hours."]}}